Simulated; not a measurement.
{"formula": "Mg3Au4In", "space_group": "P4/mmm", "property": "optical response and colour of a metal", "method": {"name": "r²SCAN", "program": "dft", "known_error": "In our tests on 21 metals, its reflectance near 633 nm missed the measured one by 4 percentage points in the median, but by 19 to 28 in copper, TiN and AuAl₂, and in an earlier test by 38 in VN."}, "notes": ["The spectrum is that of independent particles, without local fields or spin–orbit coupling. The free electrons' damping isn't calculated, but taken as 0.1 eV. The transitions between bands are smeared by 0.1 eV, and their lifetimes, which would smooth peaks and dips, are left out.", "A reflectance is a flat surface's at normal incidence, and the colour is that of its mirror reflection in daylight. They and ε are means over polarisations. The film is free-standing and has that mean ε, and the sunlight is AM1.5G. The sphere is far smaller than the wavelength, and a value for a range is a mean over photon energy.", "r²SCAN puts the filled d bands of Au too high, so any transitions from them begin too low, in a true metal by some tenths of an eV.", "The lowest plasmon is taken as the first energy at which ε₁ rises through zero with an ε₂ under 2, or under 5 if that zero is sharp."], "structure": {"cell": {"a": 4.657, "c": 6.664}, "sites": [["Mg", "1a", 0, 0, 0], ["Mg", "1b", 0, 0, 0.5], ["Mg", "1c", 0.5, 0.5, 0], ["Au", "4i", 0, 0.5, 0.2393], ["In", "1d", 0.5, 0.5, 0.5]], "relaxed_in": "r²SCAN", "starting_structure": "a calculated one from the Alexandria database"}, "values": {"unscreened_plasma_energy_of_free_electrons_eV": 7.91, "least_unscreened_plasma_energy_over_polarisations_eV": 7.84, "polarisation_of_plasmon_and_onset": "none, as they are those of the mean ε", "lowest_plasmon_eV": null, "interband_onset_eV": null, "reflectance_percent": {"450 nm": 85, "550 nm": 86, "633 nm": 85, "650 nm": 84}, "permittivity_at_633_nm": {"ε1": -31, "ε2": 18}, "interband_ε2": {"0.5 eV": 79, "0.75 eV": 44, "1 eV": 30, "1.25 eV": 36, "1.5 eV": 39, "2 eV": 16, "3 eV": 3.7, "5 eV": 2.6}, "plasmonic_quality_−ε1/ε2_at_633_nm": 1.8, "colour_CIELAB": {"L*": 94, "a*": -1, "b*": 1, "C*": 1}, "sunlight_absorbed_by_an_opaque_piece_percent": 16, "daylight_through_a_10_nm_film_percent": 20, "width_of_hyperbolic_range_eV": 0.0, "absorption_of_a_small_sphere_in_water_um2_per_um3": {"400 to 700 nm": 7.9, "700 to 1350 nm": 2.2}, "mean_interband_ε2_from_800_to_2500_nm": 42}, "ground_state": {"method": "r²SCAN", "program": "dft", "energy_above_hull_meV_per_atom": 15, "magnetic_order": "none"}, "notes_on_the_results": {"notes": ["The free electrons' plasma energy is 7.91 eV (7.8 across c and 8.0 along c). The mean ε₁ first rises through zero at 8.11 eV, but with an ε₂ of 2.1 that is too damped to count as a plasmon. With such a loss a zero counts only if its width is under a fifth of its energy, and this one's width is 3.87 eV. The mean ε has no plasmon up to 21 eV.", "Up to 8 eV, the mean ε₂ of the transitions between bands has local peaks of 41 at 1.4 eV, 3.1 at 4.2 eV and 3.4 at 5.8 eV. It is already over 1 at 0.3 eV, the lowest energy that is looked at, so no onset is given.", "Between 0.5 and 5 eV, a small sphere of it in water absorbs with its most prominent peak at 4.55 eV, where its cross-section for each volume is 173 μm² per μm³ and ε is −2.8 + 2.6i. The sphere's plasmon needs ε₁ near −3.5 and a small ε₂."]}, "run_times": {"this_property": ["r²SCAN single point with independent-particle optics (8 atoms, 392 k-points, 196-point k-mesh for the optics, 106 bands, k·p interpolation between the k-points): 65 s on 4 vCPUs (AMD EPYC)."]}}